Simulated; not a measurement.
{"material": "P6₃/mmc Tb(10-10) on I4₁md NbAs(001)", "family": "joints between two conductors", "design": {"substrate": "NbAs", "film": "Tb", "fit": 1}, "method": "One abrupt interface between two stoichiometric slabs in vacuum, at 0 K, with the film strained to the substrate. Indices are on the axes of each space group's standard setting. Each crystal was relaxed beforehand in r²SCAN+rVV10 in VASP. The learned potential PET-MAD ranked its faces and endings, and with D3 chose the arrangement, and but for magnetic metals and some other magnets set the film's thinning and inner displacements and each slab's far face, which DFT holds as they are. On earlier builds of our DFT code (PAW, 480 eV, dipole correction), r²SCAN+rVV10 first relaxed up to 6 Å on each side of the interface, and the same atoms of each slab alone, for up to three pairs of endings. The reported pair is the one that then had the highest work of separation less the cost of its two cuts, which is the potential's less what the bare slabs gain in DFT. The (001) of NbAs is cut with its metal outermost. Wherever its bare slab's outer plane isn't yet wholly of As, the method starts that slab again with its outer bilayer slid and turned over, so that each Nb lies over an atom of As in the next bilayer, and each As over one of Nb. The film is then joined to the substrate again. PET-MAD, with D3, tries 48 placings of the two relaxed slabs as rigid bodies, and r²SCAN+rVV10 relaxes the best. That cell ends 0.74 J/m² below the first, so it's reported, and its positions from the learned potential are that placing's. In the reported joined cell, NbAs's outer plane is wholly of As. The other bare slab is the search's own, and may not be its lowest.", "check_against_measurements": {"summary": "The works were compared with published values for 30 pairs. The 6 pairs of solid elements, whose values rest on estimated surface energies, were 0.27 J/m² off (root mean square), but the 24 of a metal on a carbide, nitride or boride, mostly measured as liquid drops and then raised by 28% (the median by which the solid metals' calculated surface energies exceed their liquids' measured surface tensions), were 1.3 J/m² too high on average, and their differences hardly beat predicting none (1.15 against 1.26 J/m²). The work functions of 41 faces, nearly all of elements, were 0.31 eV off, and 0.11 eV too low on average. Works between other compounds, and the distance, are unchecked. About a fifth of the library was added after this comparison: most of its magnets, ordered alloys and semimetals, every crystal of over 24 atoms, and those with Pr, Nd or a noble gas.", "properties": {"work of separation": {"bar": "missed, with an error in a change of 1.18 J/m², against a bar of 0.45 and 1.44 for predicting no change", "least_change_taken_as_resolved": "1.45 J/m²"}, "contact potential": {"bar": "missed, with an error in a change of 0.41 eV, against a bar of 0.30 and 0.82 for predicting no change", "least_change_taken_as_resolved": "0.45 eV"}}}, "warnings": ["Nothing tests how far the two crystals would react in time, or whether this interface could be grown. Other faces, endings or oxygen contents can give very different values."], "caution": "Some of these results are doubtful; see the notes after them.", "substrate": {"formula": "NbAs", "space_group": "I4_1md", "lattice_lengths_A": [3.454, 3.454, 11.718], "face": "(001)", "cells_in_the_ending": 1, "outer_planes_before_relaxing": "Nb, As at 1.0 Å, Nb at 2.9 Å", "on_the_relaxed_bare_face": "each element's outermost atom lies at a depth of 0.0 Å for As and 1.0 Å for Nb", "bare_work_function_eV": 4.48}, "film": {"formula": "Tb", "space_group": "P6_3/mmc", "lattice_lengths_A": [3.636, 3.636, 5.632], "face": "(10-10)", "cells_in_the_ending": 1, "outer_planes_before_relaxing": "Tb, Tb at 1.0 Å", "note": "The lattice lengths are the unstrained crystal's, and the bare levels the strained film's.", "bare_work_function_eV": 3.44}, "fit": "6 cells of Tb(10-10) on 10 of NbAs(001), with [0001] along [3-10], in 119.3 Å² and 128 atoms; the film is strained by +0.1% and −3.0% in the plane and +0.9% along its normal", "values": {"work_of_separation_J_per_m2": 2.32, "shortest_distance_across_A": 2.67, "contact_potential_eV": -1.04}, "standard_errors": {}, "definitions": {"work_of_separation_J_per_m2": "The energy to part the interface into two relaxed slabs, with the film still strained.", "shortest_distance_across_A": "The shortest distance between an atom of the substrate and one of the film.", "contact_potential_eV": "The film's work function less the substrate's, on the bare faces that join."}, "search": ["the learned potential PET-MAD, with D3's dispersion, relaxed 32 placings, and has a work of separation of 3.49 J/m² for the first joined cell, against its own bare slabs", "NbAs ends, before relaxing and in one cell of its face, in Nb, As at 1.0 Å, Nb at 2.9 Å", "Tb ends, before relaxing and in one cell of its face, in Tb, Tb at 1.0 Å", "the potential has no spin, and was given Y in place of Tb"], "other_endings": [], "bonding": "shortest distance across 2.67 Å (Tb–As, the film's atom first); contacts within 1.17 times their covalent radii and 0.7 Å of both atoms' shortest: Tb–As 22.6 per nm² at 2.67–3.36 Å, Tb–Nb 5.0 per nm² at 3.08–3.66 Å", "structure": {"cell_A": [[3.454, 10.361, 0.0], [-10.361, 3.454, 0.0], [0.0, 0.0, 35.84]], "symbols": "As Nb As Nb As Nb As Nb As Nb As Nb As Nb As Nb As Nb As Nb As Nb As Nb As Nb As Nb As Nb As Nb As Nb As Nb As Nb As Nb As Nb As Nb As Nb As Nb As Nb As Nb As Nb As Nb As Nb As Nb As Nb As Nb As Nb As Nb As Nb As Nb As Nb As Nb As Nb As Nb Tb Tb Tb Tb Tb Tb Tb Tb Tb Tb Tb Tb Tb Tb Tb Tb Tb Tb Tb Tb Tb Tb Tb Tb Tb Tb Tb Tb Tb Tb Tb Tb Tb Tb Tb Tb Tb Tb Tb Tb Tb Tb Tb Tb Tb Tb Tb Tb", "substrate_atoms": 80, "positions_from_the_learned_potential_A": [[-5.18, 5.17, 6.71], [-6.91, 3.45, 7.63], [-6.91, 5.17, 9.63], [-5.18, 3.45, 10.6], [-6.91, 3.45, 12.54], [-5.18, 5.18, 13.5], [-1.73, 5.18, 16.29], [-6.91, 3.45, 15.29], [-5.18, 8.63, 6.71], [-6.91, 6.9, 7.63], [-6.91, 8.63, 9.63], [-5.18, 6.9, 10.6], [-6.91, 6.9, 12.54], [-5.18, 8.63, 13.5], [-5.18, 8.63, 16.29], [-6.91, 13.81, 15.29], [-5.18, 12.08, 6.71], [-6.91, 10.35, 7.63], [-6.91, 12.08, 9.63], [-5.18, 10.36, 10.6], [-6.91, 10.36, 12.54], [-5.18, 12.08, 13.5], [-8.63, 5.18, 16.29], [-6.91, 10.36, 15.29], [-1.73, 5.17, 6.71], [-3.45, 3.45, 7.63], [-3.45, 5.17, 9.63], [-1.73, 3.45, 10.6], [-3.45, 3.45, 12.54], [-1.73, 5.18, 13.5], [-5.18, 12.08, 16.29], [0.0, 3.45, 15.29], [-1.73, 8.63, 6.71], [-3.45, 6.9, 7.63], [-3.45, 8.63, 9.63], [-1.73, 6.9, 10.6], [-3.45, 6.9, 12.54], [-1.73, 8.63, 13.5], [-1.73, 12.08, 16.29], [-3.45, 10.36, 15.29], [-1.73, 12.08, 6.71], [-3.45, 10.35, 7.63], [-3.45, 12.08, 9.63], [-1.73, 10.36, 10.6], [-3.45, 10.36, 12.54], [-1.73, 12.08, 13.5], [-5.18, 5.18, 16.29], [0.0, 6.9, 15.29], [-8.64, 5.17, 6.71], [-6.91, 13.81, 7.63], [0.0, 1.72, 9.63], [-8.63, 3.45, 10.6], [-6.91, 13.81, 12.54], [-8.63, 5.18, 13.5], [-8.63, 8.63, 16.29], [-3.45, 6.9, 15.29], [1.72, 5.17, 6.71], [0.0, 3.45, 7.63], [0.0, 5.17, 9.63], [-8.63, 6.9, 10.6], [0.0, 3.45, 12.54], [-8.63, 8.63, 13.5], [-1.73, 1.72, 16.29], [-3.45, 3.45, 15.29], [1.72, 8.63, 6.71], [0.0, 6.9, 7.63], [0.0, 8.63, 9.63], [1.73, 6.9, 10.6], [0.0, 6.9, 12.54], [1.73, 8.63, 13.5], [-1.73, 8.63, 16.29], [-6.91, 6.9, 15.29], [-1.73, 1.72, 6.71], [0.0, 10.35, 7.63], [-3.45, 1.72, 9.63], [1.73, 10.36, 10.6], [0.0, 10.36, 12.54], [-1.73, 1.72, 13.5], [1.73, 8.63, 16.29], [0.0, 10.36, 15.29], [-6.98, 11.76, 29.13], [0.79, 6.29, 28.01], [-5.25, 11.18, 26.03], [-7.84, 9.16, 24.95], [-6.98, 11.75, 22.81], [0.79, 6.29, 21.68], [-5.25, 11.18, 19.8], [-7.84, 9.16, 18.65], [-8.71, 6.58, 29.13], [-0.94, 1.11, 28.01], [-6.98, 6.0, 26.03], [-9.57, 3.98, 24.95], [-8.71, 6.57, 22.81], [-0.94, 1.11, 21.68], [-6.98, 6.0, 19.81], [-9.57, 3.99, 18.65], [-3.53, 10.61, 29.13], [-6.12, 8.59, 28.01], [-1.8, 10.03, 26.03], [-4.39, 8.01, 24.95], [-3.53, 10.6, 22.81], [-6.12, 8.59, 21.68], [-1.8, 10.03, 19.8], [-4.39, 8.01, 18.65], [-5.25, 5.43, 29.13], [-7.85, 3.41, 28.01], [-3.53, 4.85, 26.03], [-6.12, 2.83, 24.95], [-5.25, 5.43, 22.81], [-7.84, 3.41, 21.68], [-3.53, 4.85, 19.81], [-6.12, 2.83, 18.65], [-0.07, 9.46, 29.13], [-2.67, 7.44, 28.01], [1.65, 8.88, 26.03], [-0.93, 6.86, 24.95], [-0.07, 9.45, 22.81], [-2.66, 7.44, 21.68], [1.65, 8.88, 19.8], [-0.94, 6.86, 18.65], [-1.8, 4.28, 29.13], [-4.39, 2.26, 28.01], [-0.07, 3.7, 26.03], [-2.66, 1.68, 24.95], [-1.8, 4.27, 22.81], [-4.39, 2.26, 21.68], [-0.07, 3.7, 19.81], [-2.66, 1.68, 18.65]], "relaxed_positions_A": [[-5.18, 5.17, 6.71], [-6.91, 3.45, 7.63], [-6.91, 5.17, 9.63], [-5.18, 3.45, 10.6], [-6.89, 3.44, 12.56], [-5.17, 5.17, 13.57], [-1.7, 5.11, 16.39], [-6.89, 3.49, 15.3], [-5.18, 8.63, 6.71], [-6.91, 6.9, 7.63], [-6.91, 8.63, 9.63], [-5.18, 6.9, 10.6], [-6.89, 6.89, 12.55], [-5.17, 8.62, 13.47], [-5.31, 8.75, 16.18], [-6.86, 13.76, 15.15], [-5.18, 12.08, 6.71], [-6.91, 10.35, 7.63], [-6.91, 12.08, 9.63], [-5.18, 10.36, 10.6], [-6.89, 10.36, 12.52], [-5.17, 12.09, 13.5], [-8.68, 5.24, 16.33], [-6.94, 10.45, 15.21], [-1.73, 5.17, 6.71], [-3.45, 3.45, 7.63], [-3.45, 5.17, 9.63], [-1.73, 3.45, 10.6], [-3.46, 3.46, 12.57], [-1.73, 5.19, 13.51], [-5.13, 12.16, 16.43], [-0.04, 3.46, 15.12], [-1.73, 8.63, 6.71], [-3.45, 6.9, 7.63], [-3.45, 8.63, 9.63], [-1.73, 6.9, 10.6], [-3.45, 6.9, 12.57], [-1.73, 8.63, 13.54], [-1.63, 12.0, 16.32], [-3.48, 10.4, 15.37], [-1.73, 12.08, 6.71], [-3.45, 10.35, 7.63], [-3.45, 12.08, 9.63], [-1.73, 10.36, 10.6], [-3.44, 10.36, 12.58], [-1.72, 12.08, 13.53], [-5.22, 5.21, 16.57], [0.01, 6.95, 15.3], [-8.64, 5.17, 6.71], [-6.91, 13.81, 7.63], [0.0, 1.72, 9.63], [-8.63, 3.45, 10.6], [-6.91, 13.82, 12.51], [-8.63, 5.17, 13.47], [-8.72, 8.56, 16.13], [-3.46, 6.85, 15.37], [1.72, 5.17, 6.71], [0.0, 3.45, 7.63], [0.0, 5.17, 9.63], [-8.63, 6.9, 10.6], [-0.0, 3.44, 12.5], [-8.63, 8.64, 13.41], [-1.57, 1.69, 16.23], [-3.47, 3.45, 15.39], [1.72, 8.63, 6.71], [0.0, 6.9, 7.63], [0.0, 8.63, 9.63], [1.73, 6.9, 10.6], [-0.01, 6.92, 12.55], [1.72, 8.63, 13.51], [-1.81, 8.62, 16.35], [-6.9, 6.9, 15.31], [-1.73, 1.72, 6.71], [0.0, 10.35, 7.63], [-3.45, 1.72, 9.63], [1.73, 10.36, 10.6], [-0.01, 10.35, 12.58], [-1.74, 1.72, 13.48], [1.84, 8.61, 16.57], [0.07, 10.27, 15.39], [-7.08, 11.79, 28.52], [0.69, 6.31, 27.4], [-5.35, 11.2, 25.42], [-7.94, 9.19, 24.34], [-7.1, 11.77, 22.07], [0.66, 6.1, 21.23], [-5.05, 11.09, 19.21], [-7.66, 9.66, 18.34], [-8.8, 6.61, 28.52], [-1.03, 1.13, 27.4], [-7.07, 6.02, 25.42], [-9.66, 4.01, 24.34], [-8.74, 6.58, 22.22], [-0.94, 1.32, 21.2], [-7.19, 5.95, 18.83], [-10.02, 3.56, 18.22], [-3.62, 10.64, 28.52], [-6.21, 8.62, 27.4], [-1.89, 10.05, 25.42], [-4.48, 8.04, 24.34], [-3.69, 10.64, 22.29], [-6.21, 8.52, 21.27], [-1.94, 10.14, 18.9], [-4.36, 7.84, 18.5], [-5.35, 5.46, 28.52], [-7.94, 3.44, 27.4], [-3.62, 4.87, 25.42], [-6.21, 2.86, 24.34], [-5.29, 5.44, 22.01], [-7.98, 3.5, 21.27], [-3.42, 4.86, 18.89], [-6.25, 2.96, 18.39], [-0.17, 9.49, 28.52], [-2.76, 7.47, 27.4], [1.56, 8.9, 25.42], [-1.03, 6.89, 24.34], [-0.07, 9.5, 22.31], [-2.64, 7.58, 21.3], [1.22, 9.0, 19.42], [-0.99, 6.99, 18.43], [-1.9, 4.31, 28.52], [-4.49, 2.29, 27.4], [-0.17, 3.72, 25.42], [-2.76, 1.71, 24.34], [-1.98, 4.3, 22.1], [-4.63, 2.22, 21.31], [0.03, 3.73, 18.37], [-2.99, 1.76, 18.55]], "largest_force_eV_per_A": 0.016}, "notes_on_the_results": {"warnings": ["The joined cell has rearranged, moving an atom of Nb in NbAs by 2.2 Å, and another search could end elsewhere.", "Alone, the slab of NbAs has rearranged, moving an atom of Nb by 2.1 Å, much as in the joined cell. Its bare levels are that slab's, and the work is measured against it.", "The 4f electrons of Tb are held in the core, as for a trivalent atom. The earlier builds, which ran the first relaxations and any first HSE06 run, had pslibrary's PAW files with an added f projector that was set by agreement with VASP.", "The new slab is one more start, and not a search of the face's reconstructions, and the second joined cell is one more placing. A lower joined cell would have a higher work, and could have another line-up and dipole. The comparison with measurements had each search's own bare slabs and joined cell, so it doesn't test a work that is found this way."]}, "run_times": ["structure search with the learned potential PET-MAD and D3 (128 atoms): 233 s on 16 vCPUs (AMD EPYC).", "r²SCAN+rVV10 relaxation of a slab in our DFT code, 3 runs (48 to 128 atoms): 113 to 425 s each on 16 vCPUs (Intel Xeon).", "r²SCAN+rVV10 single point of a slab in our DFT code, 3 runs (48 to 128 atoms): 191 to 438 s each on 16 vCPUs (Intel Xeon).", "r²SCAN+rVV10 single point of a slab in our DFT code, 4 runs (80 to 128 atoms): 104 to 276 s each on 16 vCPUs (AMD EPYC, Intel Xeon).", "r²SCAN+rVV10 single point of a slab in our DFT code (48 atoms): 138 s on 8 vCPUs (Intel Xeon).", "r²SCAN+rVV10 relaxation of a slab in our DFT code (80 atoms): 178 s on 8 vCPUs (Intel Xeon).", "search of a film's placings with the learned potential PET-MAD and D3 (128 atoms): 47 s on 16 vCPUs (Intel Xeon).", "r²SCAN+rVV10 relaxation of a slab in our DFT code (128 atoms): 567 s on 16 vCPUs (AMD EPYC)."]}